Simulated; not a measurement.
{"material": "amorphous SiO₂/largely crystalline HfO₂ with an oxide layer of Tm, at 10.9×10¹⁴ cations/cm²", "family": "thinner and thicker dipole layers between amorphous silica and largely crystalline hafnia", "design": {"dopant": "Tm", "codopant": null, "share": 50, "cations": 12}, "added_cations_1e14_per_cm2": {"Tm": 10.88}, "method": "Learned potentials made this structure. NEP89 quenched the two films, and PET-MAD relaxed them, and then, with every mass set to 25 u, melted the middle of the stack at 5000 K, held it at 3200 K for 4.5 ps, cooled it to 1400 K in 9 ps and then to 100 K, and relaxed it. r²SCAN in our DFT code at 500 eV (PAW, Γ point, dipole correction) then relaxed it for up to 12 steps, towards 0.12 eV/Å. Atoms tagged 0 stayed where the potentials put them, and those tagged 2 moved as one body. The undoped stacks' and crystalline oxides' values were calculated beforehand in our DFT code, with the same PAW files. A threshold shift is the vacuum step of a blank, which is the same stack with a layer of HfO₂, less this stack's. The learned potential is poor for open 4f shells, so it melted Lu in place of Tm, and only the DFT relaxation tells the two apart. There Tm is trivalent, with its 4f electrons held in the core, so their levels are left out of the gap. The blank's layer has as many cations as this one. What HSE06 adds to the blank is taken from a blank with eight. No cell was tested for whether bonds still join the silica to the hafnia.", "check_against_measurements": "At this dose the method failed its check. With La, Al and Y, mean shifts from the blank were 0.37 V off, where predicting no shift gives 0.29, though the three came out in the measured order. From the stack with no layer, which wasn't the check's zero, they were 0.20 V off. The measured values were interpolated or scaled from other doses, and the other elements and quantities are unchecked at this one. No measured shift was compared for Tm.", "limits": "There is no silicon channel, gate metal or fixed charge, and the layer was put at the interface by hand. The potentials have no explicit long-range electrostatics. PET-MAD's energies favour large dipoles more than r²SCAN's do, so it probably exaggerates differences between layers. The slab's free faces can set its gap. The melt's height is fixed by an assumed volume for each oxide, which the added thickness mostly repeats.", "note": "This is one small glass. Its step scatters from glass to glass by 0.6 to 1.2 V, depending on the layer, so only the mean of many is a prediction. A state's shares are as our DFT code divides it among the atoms, and another division would give other shares.", "caution": "Some of these results are doubtful; see the notes after them.", "zero_of_the_shifts": "The blank only adds HfO₂ to HfO₂, which should shift nothing, yet its vacuum step lies 0.41 ± 0.05 V from that of the stack with no layer, for an unknown cause. So the zero of these shifts is unsure by about that much, and those from the blank were mostly more negative than the measured ones. This layer's mean shift is negative from the blank and positive from the stack with no layer, so the calculation doesn't show which way it moves a threshold.", "threshold_shift_of_all_cells_V": {"mean": -0.392, "standard_error": 0.08, "cells": 128, "mean_from_the_stack_with_no_layer": 0.018}, "r2SCAN": {"vacuum_step_hafnia_less_silica_eV": -2.811, "slab_gap_eV": 3.705, "highest_filled_state_shares": {"O": 0.95, "Si": 0.02, "Hf": 0.0, "Tm": 0.03}, "lowest_empty_state_shares": {"O": 0.4, "Si": 0.0, "Hf": 0.6, "Tm": 0.0}, "threshold_shift_V": 0.489, "largest_force_left_eV_per_angstrom": 0.114, "dopants": {"Tm": {"effective_coordination_number": 5.39, "oxygen_bond_angstrom": 2.229, "share_of_its_oxygens_on_Si": 0.71, "share_of_its_oxygens_on_Hf": 0.27}}, "Si_O_Si_bridges": 34, "oxygens_on_one_Si": 28, "O_O_bonds": 0}, "structure_from_the_learned_potentials": {"cell_angstrom": [10.5, 10.5, 31.0], "elements": "O O O O O Si Si O Si Si Si Si O O O O O O Si O O O Si O Si Si O Si Si O O O O O O Si O O O O Si O O O O Si Si Si O O O Si Si Si O O O O O O O Si O O O Si O O Si Si O O Hf Hf O Hf Hf O Hf O O O O O Hf O O O O Hf O O Hf Hf Hf Hf Hf O Hf O O Hf Hf O O O O O O O O Hf O O Hf O Hf O O O O O Hf O O Hf O O O O O Hf O O O O Hf O Hf O O O Hf O O O Tm O O O O O Tm O O O O Tm O Tm O O Tm O Tm Tm Tm O Tm O Tm Tm O Tm", "tags": "111000101010110100111100010011000101110011101011010100111101110001110000212121122211121111122121111122212111222222222221211111122122211121121222111111111111111111111111111111", "positions_angstrom": [[7.282, 0.628, 9.911], [1.224, 7.954, 9.919], [9.503, 10.031, 10.674], [3.056, 2.138, 5.526], [9.836, 2.84, 7.819], [6.588, 8.017, 8.776], [8.69, 7.337, 12.158], [6.633, 6.939, 7.572], [2.839, 8.228, 9.581], [5.746, 5.693, 7.084], [5.197, 3.205, 11.719], [9.728, 3.36, 6.265], [1.899, 3.647, 14.688], [5.097, 4.79, 12.206], [7.892, 8.933, 8.621], [10.274, 1.659, 18.776], [4.562, 0.267, 6.694], [6.863, 2.815, 7.759], [9.898, 8.465, 14.798], [3.826, 2.536, 12.356], [4.746, 4.33, 14.901], [6.35, 7.278, 10.146], [1.737, 2.535, 6.36], [1.404, 1.349, 7.436], [3.181, 6.99, 6.939], [0.527, 6.424, 10.188], [0.522, 5.616, 8.768], [4.098, 9.515, 7.56], [2.382, 7.961, 15.022], [6.301, 8.221, 16.919], [2.936, 9.624, 8.712], [5.341, 8.984, 8.449], [10.031, 4.957, 6.39], [2.264, 1.014, 14.908], [1.696, 6.51, 6.538], [1.945, 2.414, 15.673], [3.521, 8.186, 11.063], [9.417, 9.466, 18.148], [3.284, 7.019, 8.574], [5.412, 4.876, 8.445], [5.978, 9.971, 14.077], [0.45, 1.616, 9.992], [7.616, 6.24, 12.685], [1.871, 3.975, 7.128], [6.538, 2.603, 12.439], [6.883, 3.196, 6.164], [7.836, 2.846, 16.694], [0.034, 2.902, 17.748], [3.531, 8.483, 6.438], [3.149, 2.346, 16.812], [0.426, 2.668, 5.404], [6.941, 7.537, 15.594], [5.512, 3.273, 8.559], [0.095, 1.511, 8.392], [9.564, 6.856, 10.84], [7.768, 8.668, 12.031], [1.425, 5.93, 11.432], [8.015, 3.207, 15.097], [6.562, 4.777, 6.035], [9.604, 1.365, 12.431], [1.404, 10.443, 11.872], [8.47, 10.228, 9.362], [9.449, 0.382, 8.294], [4.343, 6.039, 6.359], [8.344, 2.953, 5.557], [0.066, 0.65, 11.28], [5.345, 2.931, 10.122], [9.952, 7.709, 13.304], [0.892, 5.282, 7.23], [4.426, 1.811, 6.317], [4.299, 2.592, 7.74], [5.72, 2.302, 5.469], [7.355, 1.793, 25.166], [0.198, 2.906, 21.474], [2.102, 0.649, 25.585], [0.327, 7.894, 21.537], [3.854, 1.8, 25.165], [5.693, 9.507, 21.868], [9.508, 0.177, 19.96], [2.099, 5.903, 25.593], [0.352, 3.053, 23.587], [9.102, 8.343, 25.534], [1.936, 6.748, 21.531], [0.516, 9.186, 19.985], [3.973, 3.001, 21.334], [5.607, 0.649, 25.588], [4.069, 4.043, 19.677], [6.882, 5.99, 15.433], [8.844, 1.778, 21.104], [7.349, 3.033, 21.504], [2.2, 9.334, 21.914], [0.35, 5.578, 23.778], [3.85, 7.053, 25.163], [2.21, 10.376, 20.125], [9.103, 9.71, 24.056], [5.641, 5.561, 20.007], [7.35, 8.218, 21.401], [2.114, 3.736, 21.784], [8.98, 5.582, 20.231], [3.955, 9.117, 19.942], [9.1, 5.901, 25.596], [0.351, 1.796, 25.166], [5.604, 9.714, 24.06], [5.557, 4.26, 21.903], [5.602, 5.905, 25.592], [9.063, 6.884, 21.757], [10.132, 10.003, 14.708], [3.597, 1.274, 20.3], [7.355, 0.328, 23.768], [5.602, 3.091, 25.54], [9.103, 3.088, 25.548], [2.101, 9.717, 24.057], [2.099, 8.344, 25.529], [0.351, 8.304, 23.576], [7.353, 7.05, 25.165], [0.351, 0.331, 23.77], [9.102, 4.46, 24.073], [7.362, 3.051, 23.587], [5.598, 8.345, 25.535], [3.855, 6.577, 19.944], [3.853, 8.305, 23.577], [9.05, 3.598, 17.537], [0.653, 8.303, 18.048], [7.371, 6.915, 19.795], [2.048, 9.85, 18.117], [5.423, 0.126, 20.121], [10.435, 6.84, 19.439], [7.357, 8.3, 23.578], [3.851, 5.577, 23.78], [8.523, 8.105, 15.6], [3.856, 0.331, 23.772], [5.602, 4.465, 24.07], [2.104, 3.09, 25.54], [7.402, 9.979, 19.812], [5.662, 6.961, 21.637], [5.226, 5.802, 18.008], [0.35, 7.052, 25.162], [2.143, 6.946, 18.021], [3.764, 7.801, 21.529], [9.101, 0.644, 25.586], [9.135, 9.462, 21.798], [7.354, 5.577, 23.779], [2.099, 4.464, 24.069], [3.854, 3.053, 23.583], [5.305, 0.053, 18.092], [0.832, 1.06, 20.993], [1.934, 5.342, 19.481], [3.405, 8.417, 16.166], [6.132, 8.331, 14.348], [6.393, 3.073, 17.312], [7.406, 0.212, 14.155], [5.833, 1.794, 21.16], [7.417, 9.93, 17.53], [0.078, 4.319, 20.119], [8.169, 1.228, 16.679], [2.545, 6.645, 14.09], [9.034, 4.233, 22.004], [4.22, 7.656, 18.009], [1.253, 3.925, 17.969], [3.219, 4.643, 13.479], [0.755, 7.942, 15.718], [7.362, 4.306, 19.955], [4.636, 4.003, 16.97], [2.461, 9.087, 13.862], [3.215, 0.538, 13.088], [1.64, 8.004, 12.225], [6.71, 4.534, 13.921], [5.42, 10.007, 12.526], [9.258, 1.345, 14.67], [4.829, 0.193, 14.917], [3.607, 0.21, 16.632], [7.491, 0.654, 11.946], [0.395, 2.179, 16.26], [5.808, 7.699, 12.008]]}, "structure_after_r2SCAN": {"cell_angstrom": [10.5, 10.5, 31.0], "elements": "O O O O O Si Si O Si Si Si Si O O O O O O Si O O O Si O Si Si O Si Si O O O O O O Si O O O O Si O O O O Si Si Si O O O Si Si Si O O O O O O O Si O O O Si O O Si Si O O Hf Hf O Hf Hf O Hf O O O O O Hf O O O O Hf O O Hf Hf Hf Hf Hf O Hf O O Hf Hf O O O O O O O O Hf O O Hf O Hf O O O O O Hf O O Hf O O O O O Hf O O O O Hf O Hf O O O Hf O O O Tm O O O O O Tm O O O O Tm O Tm O O Tm O Tm Tm Tm O Tm O Tm Tm O Tm", "tags": "111000101010110100111100010011000101110011101011010100111101110001110000212121122211121111122121111122212111222222222221211111122122211121121222111111111111111111111111111111", "positions_angstrom": [[7.253, 0.634, 9.882], [1.22, 7.934, 9.908], [9.461, 10.05, 10.667], [3.056, 2.138, 5.526], [9.836, 2.84, 7.819], [6.588, 8.017, 8.776], [8.65, 7.356, 12.132], [6.633, 6.939, 7.572], [2.829, 8.226, 9.57], [5.746, 5.693, 7.084], [5.161, 3.194, 11.672], [9.728, 3.36, 6.265], [1.779, 3.734, 14.5], [5.062, 4.798, 12.081], [7.892, 8.933, 8.621], [10.243, 1.773, 18.693], [4.562, 0.267, 6.694], [6.863, 2.815, 7.759], [9.817, 8.478, 14.772], [3.76, 2.56, 12.267], [4.621, 4.455, 14.697], [6.361, 7.281, 10.147], [1.737, 2.535, 6.36], [1.404, 1.349, 7.436], [3.181, 6.99, 6.939], [0.536, 6.403, 10.185], [0.522, 5.616, 8.768], [4.098, 9.515, 7.56], [2.309, 8.001, 14.955], [6.227, 8.222, 16.867], [2.936, 9.624, 8.712], [5.341, 8.984, 8.449], [10.031, 4.957, 6.39], [2.189, 1.107, 14.762], [1.696, 6.51, 6.538], [1.876, 2.519, 15.502], [3.496, 8.198, 11.062], [9.332, 9.573, 18.026], [3.284, 7.019, 8.574], [5.412, 4.876, 8.445], [5.923, 9.962, 14.047], [0.436, 1.639, 9.992], [7.586, 6.254, 12.658], [1.871, 3.975, 7.128], [6.475, 2.599, 12.444], [6.883, 3.196, 6.164], [7.781, 2.96, 16.599], [-0.019, 3.0, 17.634], [3.531, 8.483, 6.438], [3.087, 2.473, 16.628], [0.426, 2.668, 5.404], [6.871, 7.51, 15.561], [5.512, 3.273, 8.559], [0.095, 1.511, 8.392], [9.59, 6.856, 10.866], [7.728, 8.685, 12.012], [1.456, 5.9, 11.418], [7.986, 3.27, 14.999], [6.562, 4.777, 6.035], [9.585, 1.374, 12.413], [1.362, 10.426, 11.822], [8.448, 10.239, 9.339], [9.449, 0.382, 8.294], [4.343, 6.039, 6.359], [8.344, 2.953, 5.557], [0.033, 0.66, 11.256], [5.354, 2.882, 10.101], [9.896, 7.74, 13.285], [0.892, 5.282, 7.23], [4.426, 1.811, 6.317], [4.299, 2.592, 7.74], [5.72, 2.302, 5.469], [7.258, 1.782, 25.028], [0.106, 2.949, 21.321], [2.005, 0.639, 25.447], [0.209, 7.932, 21.378], [3.758, 1.789, 25.027], [5.585, 9.532, 21.735], [9.423, 0.238, 19.81], [2.002, 5.892, 25.455], [0.255, 3.042, 23.448], [9.005, 8.332, 25.396], [1.824, 6.799, 21.392], [0.427, 9.245, 19.857], [3.888, 3.033, 21.185], [5.51, 0.638, 25.45], [3.971, 4.09, 19.561], [6.797, 5.961, 15.421], [8.746, 1.827, 20.951], [7.261, 3.075, 21.361], [2.108, 9.366, 21.79], [0.253, 5.568, 23.64], [3.753, 7.042, 25.025], [2.115, 10.43, 20.01], [9.006, 9.7, 23.918], [5.548, 5.597, 19.87], [7.257, 8.243, 21.255], [2.024, 3.77, 21.664], [8.887, 5.624, 20.071], [3.853, 9.158, 19.819], [9.003, 5.89, 25.458], [0.255, 1.785, 25.028], [5.507, 9.703, 23.922], [5.466, 4.28, 21.782], [5.505, 5.894, 25.454], [8.954, 6.907, 21.62], [10.03, 10.023, 14.75], [3.511, 1.313, 20.172], [7.258, 0.317, 23.63], [5.505, 3.081, 25.402], [9.006, 3.077, 25.41], [2.005, 9.706, 23.918], [2.002, 8.333, 25.391], [0.254, 8.294, 23.438], [7.256, 7.039, 25.027], [0.254, 0.32, 23.632], [9.005, 4.449, 23.935], [7.265, 3.04, 23.449], [5.502, 8.335, 25.397], [3.77, 6.614, 19.85], [3.756, 8.294, 23.439], [9.002, 3.718, 17.439], [0.564, 8.382, 17.923], [7.266, 6.968, 19.655], [1.953, 9.948, 17.995], [5.335, 0.159, 19.985], [10.306, 6.917, 19.309], [7.26, 8.289, 23.44], [3.754, 5.567, 23.642], [8.455, 8.072, 15.576], [3.759, 0.32, 23.634], [5.505, 4.455, 23.932], [2.007, 3.08, 25.402], [7.307, 10.028, 19.674], [5.581, 6.99, 21.511], [5.115, 5.885, 17.908], [0.254, 7.041, 25.024], [2.067, 7.07, 17.977], [3.671, 7.84, 21.398], [9.004, 0.634, 25.448], [9.046, 9.486, 21.668], [7.257, 5.566, 23.641], [2.002, 4.453, 23.931], [3.757, 3.042, 23.445], [5.194, 0.048, 17.967], [0.744, 1.098, 20.897], [1.87, 5.412, 19.366], [3.33, 8.469, 16.089], [6.078, 8.319, 14.31], [6.319, 3.214, 17.163], [7.343, 0.207, 14.171], [5.755, 1.84, 20.98], [7.336, 9.996, 17.364], [0.002, 4.399, 20.006], [8.119, 1.349, 16.652], [2.464, 6.703, 14.008], [8.938, 4.262, 21.871], [4.172, 7.785, 17.932], [1.2, 4.021, 17.846], [3.081, 4.713, 13.223], [0.693, 7.958, 15.661], [7.268, 4.347, 19.82], [4.559, 4.149, 16.754], [2.366, 9.145, 13.821], [3.198, 0.538, 12.982], [1.556, 8.037, 12.195], [6.641, 4.568, 13.811], [5.386, 10.004, 12.49], [9.232, 1.406, 14.628], [4.747, 0.188, 14.848], [3.481, 0.308, 16.522], [7.464, 0.621, 11.914], [0.342, 2.272, 16.149], [5.728, 7.698, 11.975]]}, "notes_on_the_results": {"known_limit": "Where our DFT code holds a lanthanide's 4f shell in the core, it uses pslibrary's PAW files with an added f projector. That projector was set by agreement with VASP, so a repeat in VASP isn't wholly independent. "}, "run_times": ["melt and quench of 2 cells with the learned potential PET-MAD, 64 runs (174 atoms): 3,238 to 5,021 s each on 4 vCPUs (AMD EPYC).", "r²SCAN relaxation in our DFT code, 128 runs (174 atoms): 156 to 1,093 s each on 16 vCPUs (AMD EPYC, Intel Xeon).", "HSE06 single point in our DFT code, 4 runs (174 atoms): 609 to 1,750 s each on 16 vCPUs (AMD EPYC, Intel Xeon)."]}